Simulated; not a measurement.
{"formula": "C20H14Br4N6O6", "space_group": "P-1", "property": "spin–orbit splittings at the band edges", "method": {"name": "r²SCAN with spin–orbit coupling", "program": "dft", "known_error": "In our tests on 11 semiconductors with no atom heavier than tellurium, r²SCAN's split-off energies were typically 5% under the measured ones (in Carrier and Wei, arXiv:cond-mat/0403409), while its gaps are usually too narrow, and its spin splittings have had only one test against measurement (Sakano et al., arXiv:1205.3005)."}, "notes": ["The bands, and so the gap, were made self-consistent with spin–orbit coupling, with no atom moved.", "The crystal has an inversion, which with time reversal keeps every level twofold, so no band's spins are split.", "Coordinates of k are in the reciprocal axes of the conventional cell."], "caution": "The crystal's structure or ground state is in some doubt; see the notes after the results.", "values": {"r²SCAN_gap_without_the_coupling_eV": 1.81, "r²SCAN_gap_with_the_coupling_eV": 1.81, "valence_top_at": "zone-boundary point k = (−0.5, 0.5, 0.5)", "conduction_bottom_at": "zone-boundary point k = (0, 0.5, 0)", "valence_spin_splitting_meV": 0, "valence_spin_splitting_coefficient_α_eV_Å": 0, "conduction_spin_splitting_meV": 0, "conduction_spin_splitting_coefficient_α_eV_Å": 0}, "structure": {"cell": {"a": 8.411, "b": 8.569, "c": 9.634, "alpha": 93.13, "beta": 112.79, "gamma": 114.37}, "sites": [["C", "2i", 0.0419, 0.1296, 0.419], ["C", "2i", 0.0813, 0.2647, 0.3262], ["C", "2i", 0.0843, 0.8886, 0.5159], ["C", "2i", 0.1262, 0.0177, 0.4351], ["C", "2i", 0.1311, 0.3425, 0.9349], ["C", "2i", 0.1884, 0.4509, 0.8432], ["C", "2i", 0.2056, 0.225, 0.9739], ["C", "2i", 0.3162, 0.4353, 0.7921], ["C", "2i", 0.3348, 0.2202, 0.9191], ["C", "2i", 0.4231, 0.1025, 0.9616], ["H", "2i", 0.0314, 0.3493, 0.9769], ["H", "2i", 0.1359, 0.5463, 0.8125], ["H", "2i", 0.1652, 0.1383, 0.0454], ["H", "2i", 0.2743, 0.5001, 0.3403], ["H", "2i", 0.3401, 0.7474, 0.2949], ["H", "2i", 0.3642, 0.5168, 0.7194], ["H", "2i", 0.4306, 0.6579, 0.2247], ["O", "2i", 0.0329, 0.7669, 0.8095], ["O", "2i", 0.2454, 0.4106, 0.4075], ["O", "2i", 0.3202, 0.6328, 0.2515], ["N", "2i", 0.3882, 0.3228, 0.8282], ["N", "2i", 0.4292, 0.0464, 0.09], ["N", "2i", 0.4933, 0.0587, 0.8709], ["Br", "2i", 0.1886, 0.73, 0.5336], ["Br", "2i", 0.2921, 0.0453, 0.3411]], "relaxed_in": "r²SCAN+rVV10", "starting_structure": "a measured one from the Crystallography Open Database"}, "ground_state": {"method": "r²SCAN+rVV10", "program": "dft", "energy_above_hull_meV_per_atom": 332, "magnetic_order": "none"}, "notes_on_the_results": {"notes": ["Without the coupling, neither edge is a threefold level that lies clear of the other bands, so no split-off energy is given.", "The remaining notes are on the crystal's structure and ground state.", "Its volume ends 6% smaller than in the measured structure from which it began. The calculation leaves out thermal and zero-point expansion.", "In our tests on crystals of molecules, so narrow a gap in r²SCAN+rVV10 was typically 25 to 40% narrower than HSE06's, which may itself be too narrow."]}, "run_times": {"this_property": ["r²SCAN single point, 2 runs (50 atoms): 11 s (3×3×3 k-mesh) and 29 s (80 k-points) on 16 vCPUs (Intel Xeon).", "r²SCAN single point with band energies, 2 runs (50 atoms, 3×3×3 k-mesh): 28 s (bands at 97 k-points) and 33 s (bands at 66 k-points) on 16 vCPUs.", "r²SCAN+SOC single point with band energies (50 atoms, 3×3×3 k-mesh, with a search for the band edges over many further k-points): 40 s on 16 vCPUs (Intel Xeon).", "Together these used 38 vCPU-minutes."]}}